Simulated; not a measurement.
{"series": "Core levels after a step on bare monoclinic HfO₂(-111): HfCl₄ loses one Cl after another, the first as it arrives from the gas", "what_changes": "the number of ligands already lost", "about": "These values are gathered from the members' own records, and the series may have further members that aren't given here. A pair of members is compared in the methods that have both. The methods disagree on it if two put it in opposite orders, each by more than any stated margin, and it's otherwise too close to tell if one is within that margin. Signs are counted likewise. A percentage is null where the mean size is within the margin. Agreement between methods doesn't show that they're right.", "quantities": [{"quantity": "Hf 4f7/2 binding energy from the clean face's vacuum level, in eV", "methods_and_checks": ["Plane-wave PAW DFT in VASP 6.6.1, as the difference of total energies with and without a core hole, corrected on a surface for the hole's periodic images. Each functional takes the same structure, which r²SCAN+rVV10 in our DFT code relaxed, mostly from a learned potential's proposal. Each element's binding energies are tied to one measured line, so the functionals' agreement on their size shows little, and it's their changes between members that test them. The runs have a frozen core, and on our test molecules r²SCAN's 2p shifts of Al, Si, P and S were on average 6 to 7% larger than all-electron PySCF's, by up to 0.6 eV, and some metals' were off by as large a share or more. A small shift whose initial- and final-state parts nearly cancel can be off by a larger one. A member with unlike atoms of an element gives the sort that its note names. Unless the quantity names an element, that atom can be of another element from one member to the next, as the one that binds comes first. Outside metals each face has its own zero, its vacuum level, so a change of binding energy between faces includes that of their potentials, and spectra wouldn't show it as it stands. Members can differ in their site and coverage, and their own records have the known errors."], "members": [{"member": "0", "note": "4f7/2 of Hf in Cl3Hf, bonded to 3 Cl, and to 2 O of the surface; its own record has a doubt; its sort is unchecked against measurements", "r²SCAN": 22.23, "HSE06": 22.25, "PBEsol": 21.85}, {"member": "1", "note": "4f7/2 of Hf in Cl2Hf, bonded to 2 Cl, and to 3 O of the surface; its sort is unchecked against measurements", "r²SCAN": 21.69, "HSE06": 21.67, "PBEsol": 21.35}], "agreement": {"margin": 0.1, "all methods": {"on_each_member's_sign": {"agree": 2, "disagree": 0}, "on_each_pair's_order": {"agree": 1, "disagree": 0}}, "HSE06 against r²SCAN": {"on_each_member's_sign": {"agree": 2, "disagree": 0}, "on_each_pair's_order": {"agree": 1, "disagree": 0}, "mean_difference": 0.0, "mean_absolute_difference_as_percent_of_the_mean_size": 0.1, "mean_absolute_difference_in_changes_between_members_as_percent_of_their_mean_size": 7.4}, "PBEsol against r²SCAN": {"on_each_member's_sign": {"agree": 2, "disagree": 0}, "on_each_pair's_order": {"agree": 1, "disagree": 0}, "mean_difference": -0.36, "mean_absolute_difference_as_percent_of_the_mean_size": 1.6, "mean_absolute_difference_in_changes_between_members_as_percent_of_their_mean_size": 7.4}}}, {"quantity": "Cl 2p3/2 binding energy from the clean face's vacuum level, in eV", "methods_and_checks": ["Plane-wave PAW DFT in VASP 6.6.1, as the difference of total energies with and without a core hole, corrected on a surface for the hole's periodic images. Each functional takes the same structure, which r²SCAN+rVV10 in our DFT code relaxed, mostly from a learned potential's proposal. Each element's binding energies are tied to one measured line, so the functionals' agreement on their size shows little, and it's their changes between members that test them. The runs have a frozen core, and on our test molecules r²SCAN's 2p shifts of Al, Si, P and S were on average 6 to 7% larger than all-electron PySCF's, by up to 0.6 eV, and some metals' were off by as large a share or more. A small shift whose initial- and final-state parts nearly cancel can be off by a larger one. A member with unlike atoms of an element gives the sort that its note names. Unless the quantity names an element, that atom can be of another element from one member to the next, as the one that binds comes first. Outside metals each face has its own zero, its vacuum level, so a change of binding energy between faces includes that of their potentials, and spectra wouldn't show it as it stands. Members can differ in their site and coverage, and their own records have the known errors."], "members": [{"member": "0", "note": "2p3/2 of Cl in Cl3Hf, bonded to Hf, and to Hf of the surface; its own record has a doubt; its sort is unchecked against measurements", "r²SCAN": 203.94, "HSE06": 203.98, "PBEsol": 203.97}, {"member": "1", "note": "2p3/2 of Cl, bonded to 3 Hf of the surface; its sort is unchecked against measurements", "r²SCAN": 203.78, "HSE06": 203.78, "PBEsol": 203.85}], "agreement": {"margin": 0.1, "all methods": {"on_each_member's_sign": {"agree": 2, "disagree": 0}, "on_each_pair's_order": {"agree": 1, "disagree": 0}}, "HSE06 against r²SCAN": {"on_each_member's_sign": {"agree": 2, "disagree": 0}, "on_each_pair's_order": {"agree": 1, "disagree": 0}, "mean_difference": 0.02, "mean_absolute_difference_as_percent_of_the_mean_size": 0.0, "mean_absolute_difference_in_changes_between_members_as_percent_of_their_mean_size": 25.0}, "PBEsol against r²SCAN": {"on_each_member's_sign": {"agree": 2, "disagree": 0}, "on_each_pair's_order": {"agree": 1, "disagree": 0}, "mean_difference": 0.05, "mean_absolute_difference_as_percent_of_the_mean_size": 0.0, "mean_absolute_difference_in_changes_between_members_as_percent_of_their_mean_size": 25.0}}}, {"quantity": "shift from the substrate's own line, of a surface atom that the species has changed, in eV", "methods_and_checks": ["Plane-wave PAW DFT in VASP 6.6.1, as the difference of total energies with and without a core hole, corrected on a surface for the hole's periodic images. Each functional takes the same structure, which r²SCAN+rVV10 in our DFT code relaxed, mostly from a learned potential's proposal. Each element's binding energies are tied to one measured line, so the functionals' agreement on their size shows little, and it's their changes between members that test them. The runs have a frozen core, and on our test molecules r²SCAN's 2p shifts of Al, Si, P and S were on average 6 to 7% larger than all-electron PySCF's, by up to 0.6 eV, and some metals' were off by as large a share or more. A small shift whose initial- and final-state parts nearly cancel can be off by a larger one. A member with unlike atoms of an element gives the sort that its note names. Unless the quantity names an element, that atom can be of another element from one member to the next, as the one that binds comes first. Outside metals each face has its own zero, its vacuum level, so a change of binding energy between faces includes that of their potentials, and spectra wouldn't show it as it stands. Members can differ in their site and coverage, and their own records have the known errors."], "members": [{"member": "0", "note": "4f7/2 of surface Hf bonded to 6 O, and to Cl of the species; its own record has a doubt; its sort is unchecked against measurements", "r²SCAN": 0.09, "HSE06": 0.11, "PBEsol": 0.07}, {"member": "1", "note": "4f7/2 of surface Hf bonded to 5 O, and to Cl of the species; its sort is unchecked against measurements", "r²SCAN": 0.11, "HSE06": 0.13, "PBEsol": 0.11}], "agreement": {"margin": 0.1, "all methods": {"on_each_member's_sign": {"agree": 1, "disagree": 0, "too_close_to_tell": 1}, "on_each_pair's_order": {"agree": 0, "disagree": 0, "too_close_to_tell": 1}}, "HSE06 against r²SCAN": {"on_each_member's_sign": {"agree": 1, "disagree": 0, "too_close_to_tell": 1}, "on_each_pair's_order": {"agree": 0, "disagree": 0, "too_close_to_tell": 1}, "mean_difference": 0.02, "mean_absolute_difference_as_percent_of_the_mean_size": null, "mean_absolute_difference_in_changes_between_members_as_percent_of_their_mean_size": null}, "PBEsol against r²SCAN": {"on_each_member's_sign": {"agree": 1, "disagree": 0, "too_close_to_tell": 1}, "on_each_pair's_order": {"agree": 0, "disagree": 0, "too_close_to_tell": 1}, "mean_difference": -0.01, "mean_absolute_difference_as_percent_of_the_mean_size": null, "mean_absolute_difference_in_changes_between_members_as_percent_of_their_mean_size": null}}}]}